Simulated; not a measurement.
{"formula": "ScNbSi", "space_group": "I4/mmm", "property": "plasma frequency and Fermi velocity", "method": {"name": "r²SCAN", "program": "The DFT code and BoltzTraP2 26.3.1", "known_error": "In our tests on 28 metals, its plasma frequencies missed the measured ones by 13% in the median and were mostly too high, most of all in the magnets Fe and FeSn, at 1.7 and 2.6 times the measured."}, "notes": ["BoltzTraP2 interpolated the bands from 4075 irreducible k-points. The sums over the Fermi surface are at 300 K, without spin–orbit coupling. The plasma frequency is Drude's, unscreened. All electrons are taken to have one mean free path λ, which isn't calculated. Correlations that make electrons heavier are left out.", "These are the figures of the magnetic order that is given, and can change much with that order."], "caution": "The crystal's structure or ground state is in some doubt; see the notes after the results.", "structure": {"cell": {"a": 3.866, "c": 14.826}, "sites": [["Sc", "4e", 0, 0, 0.1763], ["Nb", "4c", 0, 0.5, 0], ["Si", "4e", 0, 0, 0.368]], "relaxed_in": "r²SCAN", "starting_structure": "a calculated one from the Alexandria database"}, "values": {"plasma_frequency_eV": 3.38, "rms_fermi_velocity_1e5_m_per_s": 3.16, "resistivity_times_mean_free_path_1e-16_ohm_m2": 15.2, "lowest_plasma_frequency_eV": 2.36, "highest_plasma_frequency_eV": 3.79, "resistivity_times_mean_free_path_along_best_axis_1e-16_ohm_m2": 12.2, "resistivity_times_mean_free_path_along_worst_axis_1e-16_ohm_m2": 30.0}, "ground_state": {"method": "r²SCAN", "program": "dft", "energy_above_hull_meV_per_atom": 27, "magnetic_order": "antiferromagnetic"}, "notes_on_the_results": {"notes": ["The plasma frequency is 3.79 eV in the ab plane and 2.36 along c, with a root mean square of 3.38. On their own k-mesh, these sums have 0.81 states per eV and atom at the Fermi level.", "The resistivity times λ is 12.2 × 10⁻¹⁶ Ω m² in the ab plane and 30.0 along c, with a harmonic mean of 15.2.", "The remaining notes are on the crystal's structure and ground state.", "Another structure of this formula, one from Alexandria in space group P4/nmm, lies 27 meV per atom below the crystal.", "DFT often gives a metal weak moments that the real one lacks, so this one's may not be real."]}, "run_times": {"this_property": ["r²SCAN single point with band energies, 17 runs (12 atoms, 392 k-points, spin-polarised): from 24 s (bands at 45 k-points) to 2.1 min (bands at 679 k-points) on 16 vCPUs (Intel Xeon), summing to 20 min.", "BoltzTraP2, band interpolation and Boltzmann transport, 5 runs (12 atoms, 18 bands): from 4 s (45 irreducible k-points) to 27 s (1,530 irreducible k-points) on 4 vCPUs (AMD EPYC), summing to 51 s.", "BoltzTraP2, band interpolation and Boltzmann transport (12 atoms, 18 bands, 4,075 irreducible k-points): 76 s on 32 vCPUs (AMD EPYC).", "Together these used 6.2 vCPU-hours."]}}